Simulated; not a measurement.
{"formula": "Ca2AgBi", "space_group": "P4/mmm", "property": "optical response and colour of a metal", "method": {"name": "r²SCAN+rVV10", "program": "dft", "known_error": "In our tests on 21 metals, its reflectance near 633 nm missed the measured one by 4 percentage points in the median, but by 19 to 28 in copper, TiN and AuAl₂, and in an earlier test by 38 in VN."}, "notes": ["The spectrum is that of independent particles, without local fields or spin–orbit coupling. The free electrons' damping isn't calculated, but taken as 0.1 eV. The transitions between bands are smeared by 0.1 eV, and their lifetimes, which would smooth peaks and dips, are left out.", "A reflectance is a flat surface's at normal incidence, and the colour is that of its mirror reflection in daylight. They and ε are means over polarisations. The film is free-standing and has that mean ε, and the sunlight is AM1.5G. The sphere is far smaller than the wavelength, and a value for a range is a mean over photon energy. The dip is the lowest clear local minimum from 390 to 750 nm, and its place is only rough.", "r²SCAN+rVV10 puts the filled d bands of Ag too high, so any transitions from them begin too low, in a true metal by some tenths of an eV.", "The lowest plasmon is taken as the first energy at which ε₁ rises through zero with an ε₂ under 2, or under 5 if that zero is sharp. The strongest peak of energy loss can lie far higher. Over 8 eV ε₁ often grazes zero, so the plasmon can be many eV wide, and another zero could have counted. Its energy hasn't been tested against measurement."], "caution": "The crystal's structure or ground state is in some doubt; see the notes after the results.", "structure": {"cell": {"a": 5.179, "c": 4.054}, "sites": [["Ca", "2e", 0, 0.5, 0.5], ["Ag", "1a", 0, 0, 0], ["Bi", "1c", 0.5, 0.5, 0]], "relaxed_in": "r²SCAN+rVV10", "starting_structure": "a calculated one from the Alexandria database"}, "values": {"unscreened_plasma_energy_of_free_electrons_eV": 3.29, "least_unscreened_plasma_energy_over_polarisations_eV": 2.61, "polarisation_of_plasmon_and_onset": "along c", "lowest_plasmon_eV": 11.03, "interband_onset_eV": null, "reflectance_percent": {"450 nm": 45, "550 nm": 43, "633 nm": 46, "650 nm": 48}, "permittivity_at_633_nm": {"ε1": -1.4, "ε2": 11}, "dip_in_reflectance": {"wavelength_nm": 570, "reflectance_percent": 42}, "interband_ε2": {"0.5 eV": 21, "0.75 eV": 19, "1 eV": 21, "1.25 eV": 33, "1.5 eV": 25, "2 eV": 11, "3 eV": 8.1, "5 eV": 5.5}, "plasmonic_quality_−ε1/ε2_at_633_nm": 0.13, "colour_CIELAB": {"L*": 72, "a*": 0, "b*": -1, "C*": 1}, "sunlight_absorbed_by_an_opaque_piece_percent": 47, "daylight_through_a_10_nm_film_percent": 36, "width_of_hyperbolic_range_eV": 0.0, "absorption_of_a_small_sphere_in_water_um2_per_um3": {"400 to 700 nm": 24, "700 to 1350 nm": 6.6}, "mean_interband_ε2_from_800_to_2500_nm": 24}, "ground_state": {"method": "r²SCAN+rVV10", "program": "dft", "energy_above_hull_meV_per_atom": 128, "magnetic_order": "none"}, "notes_on_the_results": {"notes": ["The free electrons' plasma energy is 3.29 eV (2.6 across c and 4.3 along c). The plasmon is given for light polarised along c, where the crystal conducts best. That polarisation's ε₁ first rises through zero at 2.06 eV, but with an ε₂ of 6.6 that is too damped to count as a plasmon. The lowest zero that is sharp, or has little loss, is the plasmon at 11.03 eV.", "Up to 8 eV, the mean ε₂ of the transitions between bands has local peaks of 34 at 1.3 eV and 8.7 at 3.8 eV. For light polarised along c, the ε₂ of the transitions between bands is already over 1 at 0.3 eV, the lowest energy that is looked at, so no onset is given. A clear window, in which it stays under 1 just above the plasmon, is looked for only where the plasmon lies under 5 eV.", "At 633 nm, depending on the polarisation, it reflects 49% across c and 40% along c, a contrast of 9 points.", "The absorption of a small sphere of it in water has no strong, clear peak between 0.5 and 5 eV, but rises to 85 μm² per μm³ by 5 eV. The sphere's plasmon needs ε₁ near −3.5 and a small ε₂.", "From 2.33 eV to 5.12 eV, ε₁ is negative for one polarisation and positive for another, and that is the widest of several such stretches. But to count as hyperbolic it has to be larger in size than ε₂ in both, and no such range is 0.05 eV wide. Within that stretch it comes nearest at 3.97 eV, where ε is −1.7 + 7.6i across c and 2.0 + 8.8i along c.", "The remaining notes are on the crystal's structure and ground state.", "Another structure of this formula, one from the Materials Project in space group Fm-3m, lies 34 meV per atom below the crystal."]}, "run_times": {"this_property": ["r²SCAN+rVV10 single point with independent-particle optics (4 atoms, 504 k-points, 252-point k-mesh for the optics, 69 bands, k·p interpolation between the k-points): 26 s on 4 vCPUs (AMD EPYC)."]}}